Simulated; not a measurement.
{"formula": "YRhCuSi2", "space_group": "I-4m2", "property": "optical response and colour of a metal", "method": {"name": "r²SCAN", "program": "dft", "known_error": "In our tests on 21 metals, its reflectance near 633 nm missed the measured one by 4 percentage points in the median, but by 19 to 28 in copper, TiN and AuAl₂, and in an earlier test by 38 in VN."}, "notes": ["The spectrum is that of independent particles, without local fields or spin–orbit coupling. The free electrons' damping isn't calculated, but taken as 0.1 eV. The transitions between bands are smeared by 0.1 eV, and their lifetimes, which would smooth peaks and dips, are left out.", "A reflectance is a flat surface's at normal incidence, and the colour is that of its mirror reflection in daylight. They and ε are means over polarisations. The film is free-standing and has that mean ε, and the sunlight is AM1.5G. The sphere is far smaller than the wavelength, and a value for a range is a mean over photon energy.", "r²SCAN puts the filled d bands of Cu too high, so any transitions from them begin too low, in a true metal by some tenths of an eV.", "The lowest plasmon is taken as the first energy at which ε₁ rises through zero with an ε₂ under 2, or under 5 if that zero is sharp. The strongest peak of energy loss can lie far higher. Over 8 eV ε₁ often grazes zero, so the plasmon can be many eV wide, and another zero could have counted. Its energy hasn't been tested against measurement."], "values": {"unscreened_plasma_energy_of_free_electrons_eV": 4.97, "least_unscreened_plasma_energy_over_polarisations_eV": 4.31, "polarisation_of_plasmon_and_onset": "along c", "lowest_plasmon_eV": 16.41, "interband_onset_eV": null, "reflectance_percent": {"450 nm": 37, "550 nm": 47, "633 nm": 54, "650 nm": 56}, "permittivity_at_633_nm": {"ε1": -4.5, "ε2": 10}, "interband_ε2": {"0.5 eV": 55, "0.75 eV": 44, "1 eV": 34, "1.25 eV": 23, "1.5 eV": 14, "2 eV": 9.7, "3 eV": 9.1, "5 eV": 7.2}, "plasmonic_quality_−ε1/ε2_at_633_nm": 0.43, "colour_CIELAB": {"L*": 74, "a*": 2, "b*": 11, "C*": 12}, "sunlight_absorbed_by_an_opaque_piece_percent": 41, "daylight_through_a_10_nm_film_percent": 41, "width_of_hyperbolic_range_eV": 0.0, "absorption_of_a_small_sphere_in_water_um2_per_um3": {"400 to 700 nm": 23, "700 to 1350 nm": 6.2}, "mean_interband_ε2_from_800_to_2500_nm": 33}, "structure": {"cell": {"a": 4.022, "c": 9.891}, "sites": [["Y", "2a", 0, 0, 0], ["Rh", "2c", 0, 0.5, 0.25], ["Cu", "2d", 0, 0.5, 0.75], ["Si", "4e", 0, 0, 0.38]], "relaxed_in": "r²SCAN", "starting_structure": "a calculated one from the Alexandria database"}, "ground_state": {"method": "r²SCAN", "program": "dft", "energy_above_hull_meV_per_atom": 60, "magnetic_order": "none"}, "notes_on_the_results": {"notes": ["The free electrons' plasma energy is 4.97 eV (4.3 across c and 6.1 along c). The plasmon is given for light polarised along c, where the crystal conducts best. That polarisation's ε₁ first rises through zero at 2.60 eV, but with an ε₂ of 5.3 that is too damped to count as a plasmon. The lowest zero that is sharp, or has little loss, is the plasmon at 16.41 eV.", "For light polarised along c, the ε₂ of the transitions between bands is already over 1 at 0.3 eV, the lowest energy that is looked at, so no onset is given. A clear window, in which it stays under 1 just above the plasmon, is looked for only where the plasmon lies under 5 eV.", "At 633 nm, by axis, ε is −2.3 + 11i across c and −8.7 + 9.5i along c. Depending on the polarisation, it reflects 49% across c and 66% along c, a contrast of 17 points.", "The absorption of a small sphere of it in water has no strong, clear peak between 0.5 and 5 eV, but rises to 50 μm² per μm³ by 5 eV. The sphere's plasmon needs ε₁ near −3.5 and a small ε₂.", "From 2.07 eV to 2.60 eV, ε₁ is negative for one polarisation and positive for another, and that is the widest of several such stretches. But to count as hyperbolic it has to be larger in size than ε₂ in both, and no such range is 0.05 eV wide. Within that stretch it comes nearest at 2.44 eV, where ε is 1.6 + 11i across c and −2.0 + 5.3i along c."]}, "run_times": {"this_property": ["r²SCAN single point with independent-particle optics (5 atoms, 864 k-points, 64 bands, k·p interpolation between the k-points): 39 s on 4 vCPUs (AMD EPYC)."]}}